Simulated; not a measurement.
{"formula": "Ni2InP", "space_group": "Pmmn", "property": "relaxed structure and formation energy", "method": {"name": "r²SCAN", "program": "dft", "known_error": "On compounds other than oxides and halides in our tests, it missed measured formation enthalpies by 0.06 eV per atom and volumes by 1.6% on average. Its competing phases and elements may have used one too. Put on one zero, their energies agreed within 0.13 meV per atom in nine of ten, but about one magnetic run in fifty ended in another state."}, "notes": ["A learned potential took the relaxation's first steps, and DFT finished it. No distortion of lower symmetry was looked for, except any that an order of spins or orbitals brings, so the crystal may be unstable against one.", "The hull is built from a list of measured and predicted phases of these elements, in the same method. Most of those were relaxed by a learned potential and then loosely by DFT, which in a few left the potential's cell as it was.", "In our tests the cohesive energies of 22 transition metals missed by 0.4 eV per atom on average, and a compound carries its elements' errors in proportion.", "The states at the Fermi level are averaged over about 0.1 eV.", "Our list of phases has no other structure of this formula, so none was compared."], "structure": {"origin_choice": 2, "cell": {"a": 3.538, "b": 5.306, "c": 6.138}, "sites": [["Ni", "4e", 0.25, 0.0103, 0.1801], ["In", "2a", 0.25, 0.25, 0.5753], ["P", "2b", 0.25, 0.75, 0.9006]], "relaxed_in": "r²SCAN", "before_relaxation": {"source": "a calculated one from the Open Quantum Materials Database", "space_group": "Pmmn", "origin_choice": 2, "cell": {"a": 3.573, "b": 5.401, "c": 6.155}, "sites": [["Ni", "4e", 0.25, 0.0111, 0.1773], ["In", "2a", 0.25, 0.25, 0.5764], ["P", "2b", 0.25, 0.75, 0.8989]]}}, "values": {"formation_energy_eV_per_atom": -0.425, "energy_above_hull_meV_per_atom": 0, "cohesive_energy_eV_per_atom": 4.2, "band_gap_eV": 0.0, "states_at_fermi_level_per_eV_per_atom": 0.39, "unenhanced_sommerfeld_coefficient_mJ_per_K2_per_mol_of_atoms": 0.92, "density_g_per_cm3": 7.59, "volume_Å3_per_atom": 14.4, "magnetic_order": "none", "dimensions_of_bonding": 3, "is_polar": false, "nearest_neighbours_Å": {"Ni–P": 2.2, "Ni–In": 2.7}, "neighbours": {"Ni": "3 P (1 at 2.20 and 2 at 2.23 Å), 4 Ni (1 at 2.54, 1 at 2.76 and 2 at 2.83 Å) and 3 In (2 at 2.70 and 1 at 2.74 Å)", "In": "6 Ni (4 at 2.70 and 2 at 2.74 Å) and 4 In at 3.32 Å", "P": "6 Ni (2 at 2.20 and 4 at 2.23 Å) [distorted PNi₆ trigonal prism]"}, "lowest_mixture_of_other_formulas": [{"formula": "Ni2P", "space_group": "Fm-3m", "share_of_atoms": 0.562, "formation_energy_eV_per_atom": -0.524, "structure_is_from": "Alexandria"}, {"formula": "Ni2In3", "space_group": "P-3m1", "share_of_atoms": 0.312, "formation_energy_eV_per_atom": -0.223, "structure_is_from": "the Materials Project"}, {"formula": "InP", "space_group": "F-43m", "share_of_atoms": 0.125, "formation_energy_eV_per_atom": -0.378, "structure_is_from": "the Materials Project"}], "energy_above_that_mixture_meV_per_atom": -13}, "notes_on_the_results": {"notes": ["Through its 3 P, Ni shares edges with 3 Ni, and corners with 9 Ni (Ni–P–Ni 78 to 154°). That count leaves out In.", "The formation energy is relative to ferromagnetic fcc Ni, tetragonal In and black P (measured enthalpies usually start from red P or else from white P, which lies higher).", "The Ni₂P in the mixture lies 33 meV per atom below a measured form, which is in space group P-62m (COD 1537576).", "The relaxed crystal is itself among the listed phases, one from OQMD.", "No lower state came from starting with parallel spins."]}, "run_times": {"relaxation_and_ground_state": ["The learned potential PET-OMat, first guess at the structure, which DFT may not use (8 atoms): 17 s on 4 vCPUs (AMD EPYC).", "r²SCAN single point, 5 runs (8 atoms): from 5 s (280 k-points, light settings) to 14 s (280 k-points, spin-polarised, light settings) on 4 vCPUs, summing to 48 s.", "r²SCAN relaxation, 2 runs (8 atoms, 6 steps): 8 s (756 k-points) and 9 s (320 k-points) on 16 vCPUs.", "r²SCAN single point with band energies (8 atoms, 400 k-points, bands at 330 k-points): 15 s on 4 vCPUs (AMD EPYC 9R45).", "Together these used 9.9 vCPU-minutes."]}}